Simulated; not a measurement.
{"formula": "Ca3AlN3", "space_group": "P6_3/m", "property": "relaxed structure and formation energy", "method": {"name": "r²SCAN", "program": "dft", "known_error": "On compounds other than oxides and halides in our tests, it missed measured formation enthalpies by 0.06 eV per atom and volumes by 1.6% on average. Its competing phases and elements may have used any of our builds. Put on one zero, their energies agreed within 0.13 meV per atom in nine of ten, but about one magnetic run in fifty ended in another state."}, "notes": ["A learned potential took the relaxation's first steps, and DFT finished it. No distortion of lower symmetry was looked for, except any that an order of spins or orbitals brings, so the crystal may be unstable against one.", "The hull is built from a list of measured and predicted phases of these elements, in the same method. Most of those were relaxed by a learned potential and then loosely by DFT, which in a few left the potential's cell as it was.", "The formation energy is relative to fcc Ca, fcc Al and N₂ molecules.", "The gap in r²SCAN is typically 20 to 30% too narrow, by our tests."], "values": {"formation_energy_eV_per_atom": -1.139, "energy_above_hull_meV_per_atom": 70, "cohesive_energy_eV_per_atom": 4.6, "band_gap_eV": 1.17, "gap_is_direct": true, "least_direct_gap_eV": 1.17, "density_g_per_cm3": 2.81, "volume_Å3_per_atom": 15.99, "magnetic_order": "none", "dimensions_of_bonding": 3, "is_polar": false, "nearest_neighbours_Å": {"Al–N": 1.83, "Ca–N": 2.39}, "neighbours": {"Ca": "5 N at 2.39 to 2.60 Å", "Al": "3 N at 1.83 Å [AlN₃ trigonal plane]", "N": "1 Al at 1.83 Å and 5 Ca at 2.39 to 2.60 Å"}, "shortest_distances_of_other_pairs_Å": {"Ca–Al": 2.84, "Ca–Ca": 3.41}, "lowest_mixture_of_other_formulas": [{"formula": "Ca3Al2N4", "space_group": "P2_12_12_1", "share_of_atoms": 0.643, "formation_energy_eV_per_atom": -1.339, "structure_is_from": "the Materials Project"}, {"formula": "Ca3N2", "space_group": "Ia-3", "share_of_atoms": 0.357, "formation_energy_eV_per_atom": -0.953, "structure_is_from": "the Materials Project"}], "energy_above_that_mixture_meV_per_atom": 62}, "measured": ["Measured on Ca6Al2N6 (monoclinic, P21/c): density 2.993 g/cm³ (single crystal, calculated from X-ray cell)."], "structure": {"cell": {"a": 7.169, "c": 5.03}, "sites": [["Ca", "6h", 0.3517, 0.0715, 0.25], ["Al", "2c", "1/3", "2/3", 0.25], ["N", "6h", 0.0933, 0.6959, 0.25]], "relaxed_in": "r²SCAN", "before_relaxation": {"source": "a guess, made by putting other elements into another crystal's structure, and relaxing or resizing it with learned potentials", "space_group": "P6_3/m", "cell": {"a": 7.152, "c": 5.037}, "sites": [["Ca", "6h", 0.3512, 0.0728, 0.25], ["Al", "2c", "1/3", "2/3", 0.25], ["N", "6h", 0.0929, 0.6961, 0.25]]}}, "notes_on_the_results": {"notes": ["Through its 5 N, Ca shares edges with 6 Ca and 1 Al, and corners with 8 Ca (Ca–N–Ca 90 to 167°) and 3 Al. Through its 3 N, Al shares edges with 3 Ca, and corners with 9 Ca.", "The crystal lies 70 meV per atom above another structure of this formula, one from the Materials Project in space group P2_1/c. That structure has a formation energy of −1.209 eV per atom and 14.5 Å³ per atom, and is listed with 28 atoms in its primitive cell. On its own mesh of k-points, that structure's gap is 3.1 eV in r²SCAN. The Materials Project or the COD lists a sample in that space group.", "The relaxed crystal is itself among the listed phases, one built by analogy with a form of Ca₃GaN₃.", "No moments survive from a start with parallel spins.", "The band gap is direct, at Γ."]}, "run_times": {"relaxation_and_ground_state": ["The learned potential PET-MAD, first guess at the structure, which DFT may not use (14 atoms): 14 s on 4 vCPUs (Intel Xeon).", "r²SCAN single point, 2 runs (14 atoms): 16 s (80 k-points, spin-polarised) and 19 s (216 k-points) on 4 vCPUs (Intel Xeon).", "r²SCAN relaxation (14 atoms, 80 k-points, 5 steps): 12 s on 4 vCPUs (Intel Xeon).", "r²SCAN single point with band energies, 2 runs (14 atoms, 80 k-points): 10 s (bands at 3 k-points) and 22 s (bands at 40 k-points) on 4 vCPUs (Intel Xeon).", "Together these used 6.2 vCPU-minutes."]}}